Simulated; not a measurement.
{"formula": "Sc5Ag2", "space_group": "Ibam", "property": "orbital make-up of the electronic states", "method": {"name": "r²SCAN, with Löwdin's projections of the states", "program": "our DFT code", "known_error": "In our tests on 61 crystals, our DFT code and VASP agreed within 0.05 eV on a centre and 1 point on a share nine times in ten, but another choice of orbitals often changes a share by 10 to 60% of itself, and typically moves a centre by 0.1 eV, or by 0.3 for an early metal's d and 0.7 for a metal's p."}, "notes": ["Our DFT code projects the states on free atoms' orbitals, made orthogonal by Löwdin's method, and our own script averages over energy, so counts and shares are approximate.", "A shell's centre is the mean energy of the middle 80% of its filled states, over all its element's atoms, and its marks are the means around their 10% and 90% points. Its count includes its share of the bonds, so a formally empty shell has one too.", "Energies are from the Fermi level, and states are counted down to −12 eV, or −17 for Sc 3d. A shell may have gaps between its marks, so its centre is a mean and needn't be a level. Weight in a distant band can pull a mark far out, and the centre too.", "Densities of states are of both spins, and are converged to about 5%, except beside narrow peaks and in dips. Those at the Fermi level are averaged over about 0.1 eV, so beside a steep edge they take in its tail.", "The rest of the states lies in shells that aren't named, such as most elements' outer s, or in no orbital, as between the atoms. Most metals' empty p shells aren't projected on, so their neighbours' counts and shares take in part of that weight.", "The d shell of Sc is wide enough to take in part of the neighbours' states, so its weight in the filled states and at the Fermi level can be too high."], "caution": "The crystal's structure or ground state is in some doubt; see the notes after the results.", "structure": {"cell": {"a": 6.823, "b": 14.349, "c": 6.368}, "sites": [["Sc", "4a", 0, 0, 0.25], ["Sc", "8g", 0, 0.2268, 0.25], ["Sc", "8j", 0.1484, 0.4105, 0], ["Ag", "8j", 0.2424, 0.6206, 0]], "relaxed_in": "r²SCAN", "starting_structure": "a calculated one from the Alexandria database"}, "values": {"filled_shells": {"Sc 3d": {"electrons_per_atom": 1.9, "centre_eV": -1.16, "lower_mark_eV": -4.0, "upper_mark_eV": -0.2}, "Ag 4d": {"electrons_per_atom": 9.7, "centre_eV": -5.49, "lower_mark_eV": -5.7, "upper_mark_eV": -5.3}}, "states_at_the_fermi_level_per_eV_per_atom": 0.77, "mean_states_per_eV_per_atom_in_ranges_from_the_fermi_level": {"−1.5 to 0 eV": 0.84, "−0.3 to 0 eV": 0.81, "0 to 0.3 eV": 0.97, "0 to 1.5 eV": 1.48}, "shares_at_the_fermi_level_percent": {"Sc 3d": 81, "Ag 4d": 3, "the rest": 16}, "states_at_the_fermi_level_per_eV_per_atom_of_its_element": {"Sc 3d": 0.87, "Ag 4d": 0.071}}, "ground_state": {"method": "r²SCAN", "program": "our DFT code", "energy_above_hull_meV_per_atom": 70, "magnetic_order": "ferromagnetic", "kind_of_order_is_decided_in_this_method": false}, "notes_on_the_results": {"notes": ["Within 1.5 eV of the Fermi level the density of states, per eV and atom and averaged over about 0.1 eV, is highest (1.94) at +0.70 eV. Within 1.5 eV of the Fermi level it is lowest (0.42) at −1.30 eV.", "The remaining notes are on the crystal's structure and ground state.", "The magnetic order is undecided, since the lowest states are too close to rank with confidence. DFT often gives a metal weak moments that the real one lacks, so this one's may not be real."]}, "run_times": {"this_property": ["Our DFT code, r²SCAN single point with density of states (14 atoms, 6×6×6 k-mesh, 11×11×11 k-mesh for the density of states, spin-polarised): 91 s on 16 vCPUs (AMD EPYC)."]}}